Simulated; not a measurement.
{"formula": "Rb2TbYO4", "space_group": "P-3m1", "property": "point defect", "of": {"defect": "F on O's site", "site": ["O", "2d", "1/3", "2/3", 0.9112]}, "method": {"name": "r²SCAN supercell at one k-point, searched from several starting structures in PBEsol, corrected for its size, and set against HSE06's band edges", "program": "VASP 6.6.1, with our DFT code for the band edges and the permittivity, and pydefect 0.10.1 for the correction"}, "notes": ["Aligned by the mean electrostatic potential, HSE06's valence-band top lies 0.73 eV below r²SCAN's, and its conduction-band bottom 0.26 eV above r²SCAN's, whose gap is 4.32 eV with the supercell's settings. The 4f electrons of Tb are held in the core, so any band edge, level or trapping that they would bring is left out. Unless it is said below, a deep level stays put while those edges move, so its depth changes by that edge's shift.", "The competing phases have Tb only as trivalent, so a real phase with another valence could raise the defect's least cost.", "The remaining notes are on the crystal's structure and ground state.", "Tb is calculated as trivalent, with its 4f electrons held in the core, so their moment and levels are left out. Its PAW file is pslibrary's, regenerated with an added f projector that was set by agreement with VASP.", "Tb's filled 4f level can really lie above the anions' bands, and narrow the gap greatly.", "The gap in r²SCAN is usually too narrow, unless a real 4f level lies inside it."], "caution": "Some of these results are doubtful; see the notes after them.", "values": {"host_band_gap_eV": 5.31, "stable_charges": [1, 0], "further_charges_may_be_stable": true, "transition_levels": [{"charges": "+1/0", "above_valence_band_eV": null, "below_conduction_band_eV": null}], "formation_energy_with_fermi_level_at_valence_band_top_eV": {"+1": -2.58, "0": null}, "formation_energy_with_fermi_level_in_mid_gap_eV": 0.07, "growth_for_these_energies": {"favours_the_defect": "most", "chemical_potentials_from_elements_at_0_K_eV": {"F": -5.74, "O": -4.27}, "in_equilibrium_with": ["elemental Rb", "solid RbYO₂ from the Materials Project", "solid RbF from the Materials Project", "solid Tb₁₁Y₅O₂₄ (structure by analogy)"]}, "unpaired_electrons": {"+1": 0, "0": 1}}, "structure": {"cell": {"a": 3.489, "c": 13.017}, "sites": [["Rb", "2d", "1/3", "2/3", 0.2505], ["Tb", "1a", 0, 0, 0], ["Y", "1b", 0, 0, 0.5], ["O", "2d", "1/3", "2/3", 0.5877], ["O", "2d", "1/3", "2/3", 0.9112]], "relaxed_in": "r²SCAN", "starting_structure": "a calculated one from the Open Quantum Materials Database"}, "ground_state": {"method": "r²SCAN", "program": "our DFT code", "energy_above_hull_meV_per_atom": 0, "magnetic_order_without_4f_moments": "none"}, "notes_on_the_results": {"notes": ["Charges from +1 to −1 were calculated, in a supercell of 72 atoms whose images lie 10.5 Å apart. There, at one mean-value k-point, away from Γ, VASP relaxed ten defect structures with PBEsol, and then, with r²SCAN, the best at each charge that the defect held. A relaxation stops, often at its first step in the second functional, once it is predicted to gain under 4 meV more in the first or 8 meV in the second, and that gain is counted. One that runs out of steps may have up to 50 meV left. The size correction (after Kumagai and Oba) uses a static permittivity of 9.9 to 15.9 by axis. Of two sites it is on the one that is lowest at a charge of +1, by 0.01 eV in PBEsol. Its other charges were started only there, and on another site its levels may differ.", "It isn't known whether the defect can turn negative.", "At a charge of +1, it has 3 Tb at 2.48 Å and 3 Rb at 2.91 Å, where O had 3 Tb at 2.32 Å and 3 Rb at 2.91 Å. At a charge of 0 the defect has the localised electron. 39% of its orbital is on one Tb, with 23% in all on three Rb nearby. The Tb's 5 bonds to O, of 2.20 to 2.30 Å, lengthen by between 0.02 and 0.11 Å, and its bond to F, of 2.48 Å, lengthens by 0.11 Å.", "The following capture's numbers are only for information, and aren't settled, since the energy of one of its two charges isn't. At a charge of 0 the defect can capture a hole from the valence-band top, which frees 5.09 eV. The atoms then move, by 2.2 amu^½ Å in mass-weighted distance, and give 0.91 eV to phonons, so the emission peaks at 4.19 eV. Of that relaxation, 0.38 eV is the correction for the cell's size, mostly for the ions' polarisation beyond it. The motion and its forces are only those within the cell. By the forces that set off that motion, the phonons' mean energy is 50 meV, and so the Huang–Rhys factor is 18. That makes the band 0.50 eV wide at half its height in the cold, and 0.58 eV at 300 K. The two states' parabolas cross 4.8 eV up, which is the classical barrier to capture without light. Any error in HSE06's gap passes into these energies.", "At a charge of −1 the extra electrons spread widely from each of the search's usual starting structures that settled in PBEsol, whose conduction band lies too low. So three distorted starting structures were relaxed again at a k-point where that band lies 0.27 eV higher. None gave a settled structure with those electrons localised in the gap. A DX centre isn't ruled out.", "At a charge of 0 the electron is loosely trapped. In our tests such ones came out up to 1.1 eV deeper than in HSE06, so that charge's energy and levels aren't settled.", "These numbers aren't settled, and are only for information. With the Fermi level at the valence-band top, the formation energy came out at 2.51 eV at a charge of 0. A localised carrier's energy is from an orbital of the distorted cell without it, and moves with its band edge from r²SCAN to HSE06. Counted from the valence-band top, the runs put the level (+1/0) at 5.09 eV.", "F₂ and O₂ are taken as no richer than at 1000 K and 1 bar, and all else is at 0 K. With the Fermi level less than 2.58 eV above the valence-band top its energy is below zero, so it would form until it had pushed the Fermi level back.", "Only the nearest neighbours are listed, so longer bonds may be left out. HSE06 often makes so wide a gap too narrow, by a few tenths of an eV or, in the widest, by over 2 eV, so levels may lie further from one edge or both than is given, and one just inside the true gap may be missed. The edges' error also passes into the formation energies of charged states, and of those with a shallow or localised carrier."], "on_the_method": {"known_error": "Twenty donors' levels were 0.15 eV from measured ones on average, but the seven deeper than 0.1 eV were 0.4 off and the worst 1.4; formation energies were 0.5 eV off for Schottky and Frenkel pairs, nearly all in halides, and a like calculation of neutral oxygen vacancies was 0.8 eV off."}}, "run_times": {"this_property": ["Our DFT code, r²SCAN single point (8 atoms, 98 k-points): 7 s on 4 vCPUs (Intel Xeon).", "Our DFT code, HSE06 single point with band energies (8 atoms, 54 k-points, bands at 2 k-points): 17 s on 16 vCPUs (AMD EPYC).", "Our DFT code, r²SCAN single point with band energies (8 atoms, 225 k-points, bands at 4 k-points): 11 s on 4 vCPUs (Intel Xeon).", "Our DFT code, r²SCAN DFPT Γ-point phonons, permittivity and Born charges with their ground state (8 atoms, 98 k-points, 128-point k-mesh for the field's response in a reduced basis, 576-point k-mesh for the sum of the electric susceptibility): 57 s on 16 vCPUs (AMD EPYC).", "pydefect, finite-size charge corrections, 12 runs: 2 to 5 s each on 4 vCPUs (AMD EPYC), summing to 31 s.", "Its runs, timed or not, include those on the perfect crystal, and any on an element, but not those behind its hull of competing phases."]}}